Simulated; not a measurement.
{"material": "amorphous Ta₀.₇Hf₀.₃O₂.₃₅ on GaN", "family": "amorphous insulators on GaN and silicon carbide", "design": {"channel": "GaN", "host": "Ta", "guest": "Hf", "share": 0.3, "nitrogen": 0}, "what": "one periodic stack of amorphous Ta₀.₇Hf₀.₃O₂.₃₅ and GaN(0001), with two interfaces", "formula": "Ga120Hf9Ta22H18N120O82", "method": "Quenched from the melt with the learned potential PET-MAD, and partly relaxed in r²SCAN with the channel's inner planes held. The barriers use this stack's line-up, HSE06 edges for the channel, and dielectric-dependent PBE0 edges for the vibrating glass. The channel is two mirrored halves, whose backs are capped with hydrogen and face each other across a gap.", "check_against_measurements": {"summary": "Barriers for holes were compared with 18 photoemission values from three groups, mostly of simple oxides on GaN. A change of insulator within one group's values was 0.63 eV off, against 1.03 eV for predicting no change, but among the metal oxides alone it was hardly better than predicting no change. Barriers for electrons failed the same check (1.6 eV off, no better than no change), and oxynitrides, the interface's own dipole and the other properties are unchecked.", "properties": {"barrier for holes": {"bar": "missed, with an error in a change of 0.63 eV, where 0.5 was allowed and predicting no change gives 1.03", "least_change_taken_as_resolved": "0.65 eV"}}, "failed": {"barrier for electrons": "an error in a change of 1.63 eV, against a bar of 0.50 and 1.60 for predicting no change"}}, "known_limit": "Against 12 measured cases on GaN and SiC, ten of this method's conduction edges were within about 0.8 eV, as often high as low. MgO's was about 3 eV too low, and that of an oxide of Al and Ti 1.5 eV too high. So a change in the barrier for electrons between insulators was no better than predicting none.", "caveats": ["By our own rule, a cell is partly crystallised if its cations' strongest Bragg peak is over half a perfect crystal's. Glassy ones have 0.15 to 0.4 of it, and some lie between.", "The hybrid's gaps of these glasses can miss those of real films by about 2 eV either way. Silica's is 9.9 eV against a measured 8.9 (Afanas'ev and Stesmans, 2000), and MgO's barriers on GaN are 2.3 eV for holes and 0.1 for electrons, against a measured 1.2 and 2.8 (Supardan and colleagues, 2019)."], "against_photoemission": "This very pair wasn't compared. In the check's Ta₂O₅ on GaN, the insulator's conduction edge over the channel's valence edge is 0.78 eV above one group's measured value, and the barrier for holes is 0.44 eV above one group's measured value. This design may miss by another amount.", "quench_ps": 13.8, "partly_crystallised": false, "strongest_bragg_peak_of_the_cations": 0.265, "barriers_ev": {"electrons": 1.31, "holes": 1.281}, "r2scan_gap_at_one_k_point_ev": 2.369, "largest_force_left_ev_angstrom": 0.089, "structure_from_learned_potential": {"lattice_angstrom": [[9.567, 5.524, 0.0], [-9.567, 5.524, 0.0], [0.0, 0.0, 46.68]], "sites_fractional": [["Ga", 0.0027, 0.5021, 0.6007], ["Ga", 0.1636, 0.8314, 0.601], ["Ga", 0.9944, 0.9939, 0.6032], ["Ga", 0.1588, 0.3259, 0.6028], ["Ga", 0.3305, 0.6665, 0.601], ["Ga", 0.3223, 0.1596, 0.6041], ["Ga", 0.5005, 0.5027, 0.6013], ["Ga", 0.6635, 0.8304, 0.6019], ["Ga", 0.4919, 0.9985, 0.6017], ["Ga", 0.6616, 0.3284, 0.5943], ["Ga", 0.8318, 0.6667, 0.5987], ["Ga", 0.8275, 0.1649, 0.5986], ["N", 0.164, 0.6663, 0.5864], ["N", 0.3267, 0.9993, 0.5868], ["N", 0.16, 0.1628, 0.5881], ["N", 0.3277, 0.495, 0.5889], ["N", 0.4987, 0.8345, 0.5879], ["N", 0.4928, 0.3288, 0.5888], ["N", 0.6656, 0.6664, 0.586], ["N", 0.8302, 0.9984, 0.5882], ["N", 0.6601, 0.1619, 0.5858], ["N", 0.8312, 0.4951, 0.5871], ["N", 0.9992, 0.834, 0.5864], ["N", 0.9978, 0.3327, 0.587], ["Ga", 0.1668, 0.6674, 0.5452], ["Ga", 0.3322, 0.0001, 0.5458], ["Ga", 0.1655, 0.1658, 0.5464], ["Ga", 0.3318, 0.499, 0.5463], ["Ga", 0.5002, 0.8338, 0.546], ["Ga", 0.4965, 0.3322, 0.5455], ["Ga", 0.6665, 0.6671, 0.545], ["Ga", 0.8335, 0.9988, 0.546], ["Ga", 0.6654, 0.1643, 0.5442], ["Ga", 0.8348, 0.5006, 0.5447], ["Ga", 0.0013, 0.8349, 0.5454], ["Ga", 0.0008, 0.3337, 0.5455], ["N", 0.0, 0.5, 0.5317], ["N", 0.1667, 0.8333, 0.5317], ["N", 0.0, 0.0, 0.5317], ["N", 0.1667, 0.3333, 0.5317], ["N", 0.3333, 0.6667, 0.5317], ["N", 0.3333, 0.1667, 0.5317], ["N", 0.5, 0.5, 0.5317], ["N", 0.6667, 0.8333, 0.5317], ["N", 0.5, 0.0, 0.5317], ["N", 0.6667, 0.3333, 0.5317], ["N", 0.8333, 0.6667, 0.5317], ["N", 0.8333, 0.1667, 0.5317], ["Ga", 0.0, 0.5, 0.4898], ["Ga", 0.1667, 0.8333, 0.4898], ["Ga", 0.0, 0.0, 0.4898], ["Ga", 0.1667, 0.3333, 0.4898], ["Ga", 0.3333, 0.6667, 0.4898], ["Ga", 0.3333, 0.1667, 0.4898], ["Ga", 0.5, 0.5, 0.4898], ["Ga", 0.6667, 0.8333, 0.4898], ["Ga", 0.5, 0.0, 0.4898], ["Ga", 0.6667, 0.3333, 0.4898], ["Ga", 0.8333, 0.6667, 0.4898], ["Ga", 0.8333, 0.1667, 0.4898], ["N", 0.1667, 0.6667, 0.4761], ["N", 0.3333, 1.0, 0.4761], ["N", 0.1667, 0.1667, 0.4761], ["N", 0.3333, 0.5, 0.4761], ["N", 0.5, 0.8333, 0.4761], ["N", 0.5, 0.3333, 0.4761], ["N", 0.6667, 0.6667, 0.4761], ["N", 0.8333, 1.0, 0.4761], ["N", 0.6667, 0.1667, 0.4761], ["N", 0.8333, 0.5, 0.4761], ["N", 0.0, 0.8333, 0.4761], ["N", 1.0, 0.3333, 0.4761], ["Ga", 0.1667, 0.6667, 0.4341], ["Ga", 0.3333, 1.0, 0.4341], ["Ga", 0.1667, 0.1667, 0.4341], ["Ga", 0.3333, 0.5, 0.4341], ["Ga", 0.5, 0.8333, 0.4341], ["Ga", 0.5, 0.3333, 0.4341], ["Ga", 0.6667, 0.6667, 0.4341], ["Ga", 0.8333, 1.0, 0.4341], ["Ga", 0.6667, 0.1667, 0.4341], ["Ga", 0.8333, 0.5, 0.4341], ["Ga", 0.0, 0.8333, 0.4341], ["Ga", 1.0, 0.3333, 0.4341], ["N", 0.0, 0.5, 0.4204], ["N", 0.1667, 0.8333, 0.4204], ["N", 0.0, 0.0, 0.4204], ["N", 0.1667, 0.3333, 0.4204], ["N", 0.3333, 0.6667, 0.4204], ["N", 0.3333, 0.1667, 0.4204], ["N", 0.5, 0.5, 0.4204], ["N", 0.6667, 0.8333, 0.4204], ["N", 0.5, 0.0, 0.4204], ["N", 0.6667, 0.3333, 0.4204], ["N", 0.8333, 0.6667, 0.4204], ["N", 0.8333, 0.1667, 0.4204], ["Ga", 0.0, 0.5, 0.3785], ["Ga", 0.1667, 0.8333, 0.3785], ["Ga", 0.0, 0.0, 0.3785], ["Ga", 0.1667, 0.3333, 0.3785], ["Ga", 0.3333, 0.6667, 0.3785], ["Ga", 0.3333, 0.1667, 0.3785], ["Ga", 0.5, 0.5, 0.3785], ["Ga", 0.6667, 0.8333, 0.3785], ["Ga", 0.5, 0.0, 0.3785], ["Ga", 0.6667, 0.3333, 0.3785], ["Ga", 0.8333, 0.6667, 0.3785], ["Ga", 0.8333, 0.1667, 0.3785], ["N", 0.1667, 0.6667, 0.3648], ["N", 0.3333, 1.0, 0.3648], ["N", 0.1667, 0.1667, 0.3648], ["N", 0.3333, 0.5, 0.3648], ["N", 0.5, 0.8333, 0.3648], ["N", 0.5, 0.3333, 0.3648], ["N", 0.6667, 0.6667, 0.3648], ["N", 0.8333, 1.0, 0.3648], ["N", 0.6667, 0.1667, 0.3648], ["N", 0.8333, 0.5, 0.3648], ["N", 0.0, 0.8333, 0.3648], ["N", 1.0, 0.3333, 0.3648], ["H", 0.3333, 1.0, 0.3429], ["H", 0.1667, 0.1667, 0.3429], ["H", 0.3333, 0.5, 0.3429], ["H", 0.5, 0.8333, 0.3429], ["H", 0.6667, 0.6667, 0.3429], ["H", 0.6667, 0.1667, 0.3429], ["H", 0.8333, 0.5, 0.3429], ["H", 0.0, 0.8333, 0.3429], ["H", 1.0, 0.3333, 0.3429], ["Ga", 0.0028, 0.5029, 0.0046], ["Ga", 0.1673, 0.8348, 0.999], ["Ga", 0.9994, 0.9995, 0.9988], ["Ga", 0.1636, 0.335, 0.0017], ["Ga", 0.3329, 0.6669, 0.0001], ["Ga", 0.3342, 0.1682, 0.9991], ["Ga", 0.4979, 0.4996, 0.9992], ["Ga", 0.6666, 0.8327, 0.9977], ["Ga", 0.4994, 0.9999, 0.9997], ["Ga", 0.6681, 0.3358, 0.9999], ["Ga", 0.8364, 0.6706, 0.0001], ["Ga", 0.8318, 0.1656, 0.0031], ["N", 0.1713, 0.6714, 0.0147], ["N", 0.3334, 0.0014, 0.0141], ["N", 0.1655, 0.1676, 0.0127], ["N", 0.3325, 0.5009, 0.0142], ["N", 0.5014, 0.8325, 0.0127], ["N", 0.5016, 0.3355, 0.013], ["N", 0.6677, 0.6672, 0.0127], ["N", 0.8309, 0.9967, 0.0137], ["N", 0.6644, 0.1685, 0.0137], ["N", 0.8331, 0.5028, 0.0143], ["N", 0.0013, 0.8344, 0.0137], ["N", 0.9965, 0.3329, 0.0158], ["Ga", 0.1688, 0.669, 0.0561], ["Ga", 0.3333, 0.0001, 0.0552], ["Ga", 0.1665, 0.1661, 0.055], ["Ga", 0.3337, 0.5006, 0.0557], ["Ga", 0.5007, 0.8333, 0.055], ["Ga", 0.5, 0.3336, 0.0551], ["Ga", 0.6669, 0.667, 0.0549], ["Ga", 0.8329, 0.9983, 0.0554], ["Ga", 0.6656, 0.1669, 0.0557], ["Ga", 0.8324, 0.5005, 0.056], ["Ga", 0.0007, 0.8335, 0.0553], ["Ga", 0.9997, 0.3329, 0.0569], ["N", 0.0, 0.5, 0.0693], ["N", 0.1667, 0.8333, 0.0693], ["N", 0.0, 0.0, 0.0693], ["N", 0.1667, 0.3333, 0.0693], ["N", 0.3333, 0.6667, 0.0693], ["N", 0.3333, 0.1667, 0.0693], ["N", 0.5, 0.5, 0.0693], ["N", 0.6667, 0.8333, 0.0693], ["N", 0.5, 0.0, 0.0693], ["N", 0.6667, 0.3333, 0.0693], ["N", 0.8333, 0.6667, 0.0693], ["N", 0.8333, 0.1667, 0.0693], ["Ga", 0.0, 0.5, 0.1113], ["Ga", 0.1667, 0.8333, 0.1113], ["Ga", 0.0, 0.0, 0.1113], ["Ga", 0.1667, 0.3333, 0.1113], ["Ga", 0.3333, 0.6667, 0.1113], ["Ga", 0.3333, 0.1667, 0.1113], ["Ga", 0.5, 0.5, 0.1113], ["Ga", 0.6667, 0.8333, 0.1113], ["Ga", 0.5, 0.0, 0.1113], ["Ga", 0.6667, 0.3333, 0.1113], ["Ga", 0.8333, 0.6667, 0.1113], ["Ga", 0.8333, 0.1667, 0.1113], ["N", 0.1667, 0.6667, 0.125], ["N", 0.3333, 1.0, 0.125], ["N", 0.1667, 0.1667, 0.125], ["N", 0.3333, 0.5, 0.125], ["N", 0.5, 0.8333, 0.125], ["N", 0.5, 0.3333, 0.125], ["N", 0.6667, 0.6667, 0.125], ["N", 0.8333, 1.0, 0.125], ["N", 0.6667, 0.1667, 0.125], ["N", 0.8333, 0.5, 0.125], ["N", 0.0, 0.8333, 0.125], ["N", 1.0, 0.3333, 0.125], ["Ga", 0.1667, 0.6667, 0.1669], ["Ga", 0.3333, 1.0, 0.1669], ["Ga", 0.1667, 0.1667, 0.1669], ["Ga", 0.3333, 0.5, 0.1669], ["Ga", 0.5, 0.8333, 0.1669], ["Ga", 0.5, 0.3333, 0.1669], ["Ga", 0.6667, 0.6667, 0.1669], ["Ga", 0.8333, 1.0, 0.1669], ["Ga", 0.6667, 0.1667, 0.1669], ["Ga", 0.8333, 0.5, 0.1669], ["Ga", 0.0, 0.8333, 0.1669], ["Ga", 1.0, 0.3333, 0.1669], ["N", 0.0, 0.5, 0.1806], ["N", 0.1667, 0.8333, 0.1806], ["N", 0.0, 0.0, 0.1806], ["N", 0.1667, 0.3333, 0.1806], ["N", 0.3333, 0.6667, 0.1806], ["N", 0.3333, 0.1667, 0.1806], ["N", 0.5, 0.5, 0.1806], ["N", 0.6667, 0.8333, 0.1806], ["N", 0.5, 0.0, 0.1806], ["N", 0.6667, 0.3333, 0.1806], ["N", 0.8333, 0.6667, 0.1806], ["N", 0.8333, 0.1667, 0.1806], ["Ga", 0.0, 0.5, 0.2225], ["Ga", 0.1667, 0.8333, 0.2225], ["Ga", 0.0, 0.0, 0.2225], ["Ga", 0.1667, 0.3333, 0.2225], ["Ga", 0.3333, 0.6667, 0.2225], ["Ga", 0.3333, 0.1667, 0.2225], ["Ga", 0.5, 0.5, 0.2225], ["Ga", 0.6667, 0.8333, 0.2225], ["Ga", 0.5, 0.0, 0.2225], ["Ga", 0.6667, 0.3333, 0.2225], ["Ga", 0.8333, 0.6667, 0.2225], ["Ga", 0.8333, 0.1667, 0.2225], ["N", 0.1667, 0.6667, 0.2363], ["N", 0.3333, 1.0, 0.2363], ["N", 0.1667, 0.1667, 0.2363], ["N", 0.3333, 0.5, 0.2363], ["N", 0.5, 0.8333, 0.2363], ["N", 0.5, 0.3333, 0.2363], ["N", 0.6667, 0.6667, 0.2363], ["N", 0.8333, 1.0, 0.2363], ["N", 0.6667, 0.1667, 0.2363], ["N", 0.8333, 0.5, 0.2363], ["N", 0.0, 0.8333, 0.2363], ["N", 1.0, 0.3333, 0.2363], ["H", 0.3333, 1.0, 0.2581], ["H", 0.1667, 0.1667, 0.2581], ["H", 0.3333, 0.5, 0.2581], ["H", 0.5, 0.8333, 0.2581], ["H", 0.6667, 0.6667, 0.2581], ["H", 0.6667, 0.1667, 0.2581], ["H", 0.8333, 0.5, 0.2581], ["H", 0.0, 0.8333, 0.2581], ["H", 1.0, 0.3333, 0.2581], ["O", 0.1335, 0.3679, 0.9645], ["Ta", 0.5917, 0.5427, 0.7685], ["Ta", 0.011, 0.5392, 0.8791], ["O", 0.4908, 0.8771, 0.8479], ["O", 0.7135, 0.3757, 0.9598], ["O", 0.5468, 0.484, 0.6903], ["Hf", 0.5495, 0.9867, 0.885], ["O", 0.3192, 0.6815, 0.6392], ["O", 0.3284, 0.4194, 0.7323], ["O", 0.8996, 0.4451, 0.748], ["O", 0.2918, 0.4971, 0.9136], ["O", 0.2668, 0.2495, 0.6965], ["O", 0.4884, 0.9902, 0.9608], ["Hf", 0.3445, 0.0266, 0.6669], ["O", 0.1141, 0.5721, 0.7909], ["O", 0.4416, 0.4106, 0.7887], ["O", 0.103, 0.279, 0.6421], ["O", 0.4791, 0.5106, 0.9609], ["Hf", 0.8408, 0.8408, 0.9338], ["O", 0.6876, 0.7234, 0.7931], ["O", 0.4987, 0.548, 0.8696], ["Ta", 0.2063, 0.6855, 0.6687], ["O", 0.3029, 0.6634, 0.7491], ["Hf", 0.4903, 0.6462, 0.9343], ["O", 0.1786, 0.8504, 0.9601], ["O", 0.812, 0.2009, 0.637], ["O", 0.7558, 0.0673, 0.8632], ["O", 0.9233, 0.8576, 0.8948], ["O", 0.407, 0.6381, 0.8201], ["Ta", 0.1641, 0.317, 0.8832], ["O", 0.5028, 0.1699, 0.7825], ["O", 0.8448, 0.3687, 0.8084], ["Ta", 0.9289, 0.5209, 0.7859], ["O", 0.1662, 0.2013, 0.7799], ["O", 0.8384, 0.5497, 0.9023], ["O", 0.7115, 0.0978, 0.803], ["O", 0.9693, 0.2091, 0.6901], ["O", 0.5563, 0.1437, 0.855], ["O", 0.2166, 0.5517, 0.6938], ["Hf", 0.8832, 0.9708, 0.8683], ["O", 0.8049, 0.7471, 0.6845], ["O", 0.2806, 0.1435, 0.6429], ["Hf", 0.0983, 0.1203, 0.6735], ["O", 0.3967, 0.0283, 0.8991], ["O", 0.1668, 0.8257, 0.6407], ["O", 0.2277, 0.9962, 0.8586], ["O", 0.7418, 0.572, 0.8465], ["O", 0.9831, 0.7191, 0.802], ["O", 0.9831, 0.9666, 0.6427], ["Ta", 0.846, 0.1759, 0.9261], ["O", 0.7069, 0.7995, 0.8475], ["Ta", 0.1392, 0.8645, 0.8293], ["Ta", 0.6197, 0.6677, 0.6678], ["Ta", 0.4588, 0.3227, 0.7112], ["O", 0.5345, 0.5295, 0.639], ["O", 0.1339, 0.9589, 0.6832], ["O", 0.1301, 0.4622, 0.8683], ["O", 0.9565, 0.8851, 0.834], ["O", 0.2117, 0.0095, 0.8006], ["O", 0.2673, 0.8181, 0.816], ["O", 0.3366, 0.1963, 0.7463], ["O", 0.0493, 0.3092, 0.7424], ["O", 0.0439, 0.1666, 0.8599], ["Ta", 0.9594, 0.32, 0.659], ["O", 0.392, 0.2354, 0.8311], ["O", 0.8525, 0.6709, 0.9581], ["O", 0.8745, 0.3718, 0.6901], ["Ta", 0.3726, 0.5998, 0.7212], ["Ta", 0.9759, 0.7868, 0.6663], ["O", 0.7575, 0.5469, 0.7875], ["Hf", 0.3233, 0.71, 0.7916], ["Ta", 0.6518, 0.5287, 0.8833], ["O", 0.0367, 0.5001, 0.6404], ["O", 0.0211, 0.5424, 0.9653], ["Ta", 0.3943, 0.1712, 0.8679], ["O", 0.2966, 0.2555, 0.8853], ["O", 0.8211, 0.9995, 0.9114], ["Ta", 0.8652, 0.5154, 0.9419], ["O", 0.4791, 0.1844, 0.6934], ["O", 0.3475, 0.1636, 0.9604], ["O", 0.4777, 0.0419, 0.6382], ["O", 0.3208, 0.6527, 0.9585], ["O", 0.676, 0.1401, 0.9124], ["O", 0.6645, 0.8091, 0.6405], ["O", 0.8701, 0.6682, 0.6361], ["Ta", 0.5999, 0.0801, 0.773], ["O", 0.6602, 0.6456, 0.9148], ["O", 0.5981, 0.42, 0.7414], ["Ta", 0.1659, 0.2206, 0.7392], ["Ta", 0.8938, 0.2997, 0.7252], ["O", 0.8543, 0.3754, 0.8653], ["Ta", 0.3344, 0.1968, 0.7898], ["Ta", 0.1584, 0.505, 0.9389], ["O", 0.8252, 0.1554, 0.964], ["Ta", 0.5129, 0.7221, 0.8536], ["O", 0.5447, 0.649, 0.7448], ["O", 0.9717, 0.972, 0.9605], ["O", 0.4746, 0.8951, 0.773], ["O", 0.1164, 0.6274, 0.913], ["O", 0.9341, 0.3851, 0.9226], ["O", 0.3255, 0.8503, 0.6866], ["Hf", 0.7475, 0.2143, 0.84], ["O", 0.5092, 0.7843, 0.8956], ["O", 0.6562, 0.8064, 0.9571], ["O", 0.7233, 0.1518, 0.7395], ["O", 0.0549, 0.687, 0.855], ["Hf", 0.3408, 0.0043, 0.9424], ["O", 0.5566, 0.3409, 0.888], ["O", 0.0305, 0.6697, 0.6837], ["Ta", 0.81, 0.7106, 0.8178], ["O", 0.0403, 0.0671, 0.7199], ["O", 0.0498, 0.249, 0.9139], ["O", 0.5033, 0.7058, 0.6911]]}, "structure_after_r2scan": {"lattice_angstrom": [[9.567, 5.524, 0.0], [-9.567, 5.524, 0.0], [0.0, 0.0, 46.68]], "sites_fractional": [["Ga", 0.0052, 0.5022, 0.6005], ["Ga", 0.1635, 0.8303, 0.6005], ["Ga", 0.996, 0.9946, 0.6032], ["Ga", 0.1607, 0.3264, 0.6022], ["Ga", 0.3319, 0.6672, 0.6007], ["Ga", 0.3239, 0.1598, 0.6037], ["Ga", 0.4998, 0.5035, 0.601], ["Ga", 0.665, 0.8316, 0.6017], ["Ga", 0.493, 0.9983, 0.6017], ["Ga", 0.6625, 0.3294, 0.5951], ["Ga", 0.8293, 0.6668, 0.6006], ["Ga", 0.8281, 0.165, 0.5987], ["N", 0.1654, 0.6661, 0.586], ["N", 0.3274, 0.9987, 0.587], ["N", 0.1614, 0.1626, 0.588], ["N", 0.3276, 0.4955, 0.5884], ["N", 0.5002, 0.835, 0.5878], ["N", 0.4941, 0.3298, 0.5888], ["N", 0.6656, 0.6668, 0.5859], ["N", 0.8324, 0.9997, 0.5881], ["N", 0.6611, 0.163, 0.586], ["N", 0.8329, 0.4979, 0.5883], ["N", 0.9969, 0.8314, 0.5871], ["N", 0.9983, 0.3325, 0.5869], ["Ga", 0.167, 0.6673, 0.545], ["Ga", 0.3323, 0.0, 0.5458], ["Ga", 0.1656, 0.1657, 0.5463], ["Ga", 0.3318, 0.4992, 0.5461], ["Ga", 0.5005, 0.8338, 0.546], ["Ga", 0.4968, 0.3324, 0.5456], ["Ga", 0.6668, 0.6673, 0.5451], ["Ga", 0.8338, 0.9991, 0.546], ["Ga", 0.6655, 0.1646, 0.5444], ["Ga", 0.835, 0.5015, 0.5452], ["Ga", 0.0002, 0.8341, 0.5457], ["Ga", 0.0009, 0.3337, 0.5454], ["N", 0.0, 0.5, 0.5317], ["N", 0.1667, 0.8333, 0.5317], ["N", 0.0, 0.0, 0.5317], ["N", 0.1667, 0.3333, 0.5317], ["N", 0.3333, 0.6667, 0.5317], ["N", 0.3333, 0.1667, 0.5317], ["N", 0.5, 0.5, 0.5317], ["N", 0.6667, 0.8333, 0.5317], ["N", 0.5, 0.0, 0.5317], ["N", 0.6667, 0.3333, 0.5317], ["N", 0.8333, 0.6667, 0.5317], ["N", 0.8333, 0.1667, 0.5317], ["Ga", 0.0, 0.5, 0.4898], ["Ga", 0.1667, 0.8333, 0.4898], ["Ga", 0.0, 0.0, 0.4898], ["Ga", 0.1667, 0.3333, 0.4898], ["Ga", 0.3333, 0.6667, 0.4898], ["Ga", 0.3333, 0.1667, 0.4898], ["Ga", 0.5, 0.5, 0.4898], ["Ga", 0.6667, 0.8333, 0.4898], ["Ga", 0.5, 0.0, 0.4898], ["Ga", 0.6667, 0.3333, 0.4898], ["Ga", 0.8333, 0.6667, 0.4898], ["Ga", 0.8333, 0.1667, 0.4898], ["N", 0.1667, 0.6667, 0.4761], ["N", 0.3333, 1.0, 0.4761], ["N", 0.1667, 0.1667, 0.4761], ["N", 0.3333, 0.5, 0.4761], ["N", 0.5, 0.8333, 0.4761], ["N", 0.5, 0.3333, 0.4761], ["N", 0.6667, 0.6667, 0.4761], ["N", 0.8333, 1.0, 0.4761], ["N", 0.6667, 0.1667, 0.4761], ["N", 0.8333, 0.5, 0.4761], ["N", 0.0, 0.8333, 0.4761], ["N", 1.0, 0.3333, 0.4761], ["Ga", 0.1667, 0.6667, 0.4341], ["Ga", 0.3333, 1.0, 0.4341], ["Ga", 0.1667, 0.1667, 0.4341], ["Ga", 0.3333, 0.5, 0.4341], ["Ga", 0.5, 0.8333, 0.4341], ["Ga", 0.5, 0.3333, 0.4341], ["Ga", 0.6667, 0.6667, 0.4341], ["Ga", 0.8333, 1.0, 0.4341], ["Ga", 0.6667, 0.1667, 0.4341], ["Ga", 0.8333, 0.5, 0.4341], ["Ga", 0.0, 0.8333, 0.4341], ["Ga", 1.0, 0.3333, 0.4341], ["N", 0.0, 0.5, 0.4204], ["N", 0.1667, 0.8333, 0.4204], ["N", 0.0, 0.0, 0.4204], ["N", 0.1667, 0.3333, 0.4204], ["N", 0.3333, 0.6667, 0.4204], ["N", 0.3333, 0.1667, 0.4204], ["N", 0.5, 0.5, 0.4204], ["N", 0.6667, 0.8333, 0.4204], ["N", 0.5, 0.0, 0.4204], ["N", 0.6667, 0.3333, 0.4204], ["N", 0.8333, 0.6667, 0.4204], ["N", 0.8333, 0.1667, 0.4204], ["Ga", 0.0, 0.5, 0.3785], ["Ga", 0.1667, 0.8333, 0.3785], ["Ga", 0.0, 0.0, 0.3785], ["Ga", 0.1667, 0.3333, 0.3785], ["Ga", 0.3333, 0.6667, 0.3785], ["Ga", 0.3333, 0.1667, 0.3785], ["Ga", 0.5, 0.5, 0.3785], ["Ga", 0.6667, 0.8333, 0.3785], ["Ga", 0.5, 0.0, 0.3785], ["Ga", 0.6667, 0.3333, 0.3785], ["Ga", 0.8333, 0.6667, 0.3785], ["Ga", 0.8333, 0.1667, 0.3785], ["N", 0.1667, 0.6667, 0.3648], ["N", 0.3333, 1.0, 0.3648], ["N", 0.1667, 0.1667, 0.3648], ["N", 0.3333, 0.5, 0.3648], ["N", 0.5, 0.8333, 0.3648], ["N", 0.5, 0.3333, 0.3648], ["N", 0.6667, 0.6667, 0.3648], ["N", 0.8333, 1.0, 0.3648], ["N", 0.6667, 0.1667, 0.3648], ["N", 0.8333, 0.5, 0.3648], ["N", 0.0, 0.8333, 0.3648], ["N", 1.0, 0.3333, 0.3648], ["H", 0.3333, 1.0, 0.3429], ["H", 0.1667, 0.1667, 0.3429], ["H", 0.3333, 0.5, 0.3429], ["H", 0.5, 0.8333, 0.3429], ["H", 0.6667, 0.6667, 0.3429], ["H", 0.6667, 0.1667, 0.3429], ["H", 0.8333, 0.5, 0.3429], ["H", 0.0, 0.8333, 0.3429], ["H", 1.0, 0.3333, 0.3429], ["Ga", 0.0069, 0.5045, 0.0042], ["Ga", 0.1707, 0.836, 0.9987], ["Ga", 0.0025, 0.9999, 0.9992], ["Ga", 0.1669, 0.3351, 0.0023], ["Ga", 0.3357, 0.6666, 0.9995], ["Ga", 0.3371, 0.1687, 0.999], ["Ga", 0.5013, 0.5003, 0.9995], ["Ga", 0.6703, 0.8334, 0.9977], ["Ga", 0.5018, 0.0002, 0.9996], ["Ga", 0.6716, 0.3367, 0.9996], ["Ga", 0.8396, 0.6711, 0.0002], ["Ga", 0.8349, 0.1662, 0.0028], ["N", 0.175, 0.6726, 0.0145], ["N", 0.3364, 0.0021, 0.0141], ["N", 0.1687, 0.1678, 0.013], ["N", 0.3358, 0.5017, 0.0143], ["N", 0.5041, 0.8326, 0.0124], ["N", 0.5049, 0.3358, 0.013], ["N", 0.6712, 0.6683, 0.0128], ["N", 0.8339, 0.9976, 0.0137], ["N", 0.6677, 0.169, 0.0135], ["N", 0.8367, 0.5035, 0.0142], ["N", 0.0046, 0.8347, 0.0138], ["N", 0.9991, 0.3339, 0.0157], ["Ga", 0.1693, 0.6692, 0.0559], ["Ga", 0.3335, 0.0001, 0.0552], ["Ga", 0.167, 0.1661, 0.0552], ["Ga", 0.3341, 0.5009, 0.0557], ["Ga", 0.5008, 0.8332, 0.0548], ["Ga", 0.5004, 0.3335, 0.055], ["Ga", 0.6674, 0.6673, 0.0549], ["Ga", 0.8331, 0.9983, 0.0554], ["Ga", 0.6659, 0.1669, 0.0555], ["Ga", 0.8329, 0.5006, 0.056], ["Ga", 0.0011, 0.8335, 0.0553], ["Ga", 0.9999, 0.3331, 0.0568], ["N", 0.0, 0.5, 0.0693], ["N", 0.1667, 0.8333, 0.0693], ["N", 0.0, 0.0, 0.0693], ["N", 0.1667, 0.3333, 0.0693], ["N", 0.3333, 0.6667, 0.0693], ["N", 0.3333, 0.1667, 0.0693], ["N", 0.5, 0.5, 0.0693], ["N", 0.6667, 0.8333, 0.0693], ["N", 0.5, 0.0, 0.0693], ["N", 0.6667, 0.3333, 0.0693], ["N", 0.8333, 0.6667, 0.0693], ["N", 0.8333, 0.1667, 0.0693], ["Ga", 0.0, 0.5, 0.1113], ["Ga", 0.1667, 0.8333, 0.1113], ["Ga", 0.0, 0.0, 0.1113], ["Ga", 0.1667, 0.3333, 0.1113], ["Ga", 0.3333, 0.6667, 0.1113], ["Ga", 0.3333, 0.1667, 0.1113], ["Ga", 0.5, 0.5, 0.1113], ["Ga", 0.6667, 0.8333, 0.1113], ["Ga", 0.5, 0.0, 0.1113], ["Ga", 0.6667, 0.3333, 0.1113], ["Ga", 0.8333, 0.6667, 0.1113], ["Ga", 0.8333, 0.1667, 0.1113], ["N", 0.1667, 0.6667, 0.125], ["N", 0.3333, 1.0, 0.125], ["N", 0.1667, 0.1667, 0.125], ["N", 0.3333, 0.5, 0.125], ["N", 0.5, 0.8333, 0.125], ["N", 0.5, 0.3333, 0.125], ["N", 0.6667, 0.6667, 0.125], ["N", 0.8333, 1.0, 0.125], ["N", 0.6667, 0.1667, 0.125], ["N", 0.8333, 0.5, 0.125], ["N", 0.0, 0.8333, 0.125], ["N", 1.0, 0.3333, 0.125], ["Ga", 0.1667, 0.6667, 0.1669], ["Ga", 0.3333, 1.0, 0.1669], ["Ga", 0.1667, 0.1667, 0.1669], ["Ga", 0.3333, 0.5, 0.1669], ["Ga", 0.5, 0.8333, 0.1669], ["Ga", 0.5, 0.3333, 0.1669], ["Ga", 0.6667, 0.6667, 0.1669], ["Ga", 0.8333, 1.0, 0.1669], ["Ga", 0.6667, 0.1667, 0.1669], ["Ga", 0.8333, 0.5, 0.1669], ["Ga", 0.0, 0.8333, 0.1669], ["Ga", 1.0, 0.3333, 0.1669], ["N", 0.0, 0.5, 0.1806], ["N", 0.1667, 0.8333, 0.1806], ["N", 0.0, 0.0, 0.1806], ["N", 0.1667, 0.3333, 0.1806], ["N", 0.3333, 0.6667, 0.1806], ["N", 0.3333, 0.1667, 0.1806], ["N", 0.5, 0.5, 0.1806], ["N", 0.6667, 0.8333, 0.1806], ["N", 0.5, 0.0, 0.1806], ["N", 0.6667, 0.3333, 0.1806], ["N", 0.8333, 0.6667, 0.1806], ["N", 0.8333, 0.1667, 0.1806], ["Ga", 0.0, 0.5, 0.2225], ["Ga", 0.1667, 0.8333, 0.2225], ["Ga", 0.0, 0.0, 0.2225], ["Ga", 0.1667, 0.3333, 0.2225], ["Ga", 0.3333, 0.6667, 0.2225], ["Ga", 0.3333, 0.1667, 0.2225], ["Ga", 0.5, 0.5, 0.2225], ["Ga", 0.6667, 0.8333, 0.2225], ["Ga", 0.5, 0.0, 0.2225], ["Ga", 0.6667, 0.3333, 0.2225], ["Ga", 0.8333, 0.6667, 0.2225], ["Ga", 0.8333, 0.1667, 0.2225], ["N", 0.1667, 0.6667, 0.2363], ["N", 0.3333, 1.0, 0.2363], ["N", 0.1667, 0.1667, 0.2363], ["N", 0.3333, 0.5, 0.2363], ["N", 0.5, 0.8333, 0.2363], ["N", 0.5, 0.3333, 0.2363], ["N", 0.6667, 0.6667, 0.2363], ["N", 0.8333, 1.0, 0.2363], ["N", 0.6667, 0.1667, 0.2363], ["N", 0.8333, 0.5, 0.2363], ["N", 0.0, 0.8333, 0.2363], ["N", 1.0, 0.3333, 0.2363], ["H", 0.3333, 1.0, 0.2581], ["H", 0.1667, 0.1667, 0.2581], ["H", 0.3333, 0.5, 0.2581], ["H", 0.5, 0.8333, 0.2581], ["H", 0.6667, 0.6667, 0.2581], ["H", 0.6667, 0.1667, 0.2581], ["H", 0.8333, 0.5, 0.2581], ["H", 0.0, 0.8333, 0.2581], ["H", 1.0, 0.3333, 0.2581], ["O", 0.1417, 0.365, 0.9649], ["Ta", 0.6097, 0.5528, 0.7679], ["Ta", 0.0325, 0.5464, 0.8784], ["O", 0.5042, 0.88, 0.8484], ["O", 0.722, 0.377, 0.9599], ["O", 0.5826, 0.4882, 0.6871], ["Hf", 0.5648, 0.9892, 0.8854], ["O", 0.3214, 0.6867, 0.6387], ["O", 0.3507, 0.4285, 0.7292], ["O", 0.9106, 0.4382, 0.7483], ["O", 0.3089, 0.4977, 0.9137], ["O", 0.2884, 0.2539, 0.6948], ["O", 0.4926, 0.9949, 0.9607], ["Hf", 0.3585, 0.0356, 0.6679], ["O", 0.1307, 0.5751, 0.7895], ["O", 0.4631, 0.4171, 0.7884], ["O", 0.1118, 0.2841, 0.6417], ["O", 0.491, 0.5125, 0.9612], ["Hf", 0.8504, 0.843, 0.9339], ["O", 0.7036, 0.7292, 0.7931], ["O", 0.5148, 0.5531, 0.8698], ["Ta", 0.2068, 0.6868, 0.6681], ["O", 0.3208, 0.6743, 0.7472], ["Hf", 0.5012, 0.6459, 0.9343], ["O", 0.1857, 0.8516, 0.9599], ["O", 0.8155, 0.1992, 0.6373], ["O", 0.771, 0.068, 0.8632], ["O", 0.9325, 0.8556, 0.8947], ["O", 0.4234, 0.6419, 0.8196], ["Ta", 0.1861, 0.3254, 0.8823], ["O", 0.5222, 0.1705, 0.7813], ["O", 0.8627, 0.3806, 0.8097], ["Ta", 0.945, 0.524, 0.7852], ["O", 0.1907, 0.2099, 0.779], ["O", 0.8571, 0.5546, 0.9022], ["O", 0.7376, 0.1099, 0.8027], ["O", 0.9836, 0.2138, 0.6897], ["O", 0.5765, 0.1495, 0.8553], ["O", 0.2297, 0.5605, 0.693], ["Hf", 0.8995, 0.973, 0.8679], ["O", 0.8252, 0.7698, 0.6879], ["O", 0.2898, 0.145, 0.6427], ["Hf", 0.1135, 0.128, 0.6729], ["O", 0.4133, 0.0345, 0.8989], ["O", 0.1512, 0.8113, 0.6396], ["O", 0.2477, 0.0002, 0.8574], ["O", 0.7619, 0.5801, 0.8463], ["O", 0.0028, 0.7238, 0.8016], ["O", 0.9949, 0.973, 0.6427], ["Ta", 0.8626, 0.1813, 0.9259], ["O", 0.7226, 0.8038, 0.8473], ["Ta", 0.1603, 0.8709, 0.8275], ["Ta", 0.6465, 0.6754, 0.6651], ["Ta", 0.4827, 0.3346, 0.7094], ["O", 0.5258, 0.5379, 0.6386], ["O", 0.1436, 0.9617, 0.6829], ["O", 0.1546, 0.4714, 0.8671], ["O", 0.9757, 0.8896, 0.8338], ["O", 0.2321, 0.0158, 0.7993], ["O", 0.2871, 0.8216, 0.8146], ["O", 0.3612, 0.2076, 0.7453], ["O", 0.0739, 0.3194, 0.7416], ["O", 0.0601, 0.1714, 0.8607], ["Ta", 0.9649, 0.3202, 0.6585], ["O", 0.4119, 0.2374, 0.83], ["O", 0.8607, 0.6718, 0.9587], ["O", 0.8859, 0.3722, 0.6903], ["Ta", 0.3916, 0.6097, 0.7194], ["Ta", 0.982, 0.7939, 0.6671], ["O", 0.7776, 0.5572, 0.7862], ["Hf", 0.3401, 0.711, 0.7902], ["Ta", 0.6703, 0.536, 0.883], ["O", 0.0386, 0.5007, 0.6403], ["O", 0.0301, 0.5429, 0.9649], ["Ta", 0.4132, 0.1744, 0.8671], ["O", 0.3144, 0.258, 0.8847], ["O", 0.8433, 0.0078, 0.9113], ["Ta", 0.8741, 0.517, 0.9421], ["O", 0.4995, 0.1897, 0.6933], ["O", 0.3499, 0.1632, 0.9603], ["O", 0.4813, 0.039, 0.6384], ["O", 0.3281, 0.6482, 0.9583], ["O", 0.6933, 0.1453, 0.9122], ["O", 0.6795, 0.8219, 0.6402], ["O", 0.8311, 0.6718, 0.6397], ["Ta", 0.6223, 0.0815, 0.7727], ["O", 0.6736, 0.6457, 0.9155], ["O", 0.6174, 0.4332, 0.7401], ["Ta", 0.1902, 0.2314, 0.7383], ["Ta", 0.9115, 0.2977, 0.7247], ["O", 0.8774, 0.3757, 0.8662], ["Ta", 0.3589, 0.204, 0.7885], ["Ta", 0.1665, 0.4964, 0.9379], ["O", 0.8357, 0.1563, 0.9637], ["Ta", 0.5285, 0.7261, 0.8531], ["O", 0.5568, 0.6582, 0.7453], ["O", 0.9798, 0.9729, 0.9609], ["O", 0.5026, 0.8955, 0.7741], ["O", 0.1392, 0.629, 0.912], ["O", 0.9477, 0.3899, 0.9233], ["O", 0.3265, 0.853, 0.6859], ["Hf", 0.7671, 0.2186, 0.8404], ["O", 0.527, 0.7883, 0.8958], ["O", 0.6656, 0.8095, 0.9572], ["O", 0.7445, 0.1468, 0.7392], ["O", 0.0774, 0.6944, 0.8546], ["Hf", 0.3454, 0.0068, 0.9418], ["O", 0.5763, 0.3485, 0.887], ["O", 0.0304, 0.6704, 0.6839], ["Ta", 0.829, 0.716, 0.817], ["O", 0.0625, 0.0783, 0.7192], ["O", 0.0713, 0.2664, 0.9136], ["O", 0.5258, 0.7057, 0.6898]]}, "definitions": "The barrier for holes is the channel's valence edge less the insulator's, and that for electrons is the insulator's conduction edge less the channel's. By our own rule, the glass's valence edge passes over one filled level for every 20 anions, which in oxides usually puts it 0.2 to 0.7 eV under the highest, and with nitrogen can put it further. Its conduction edge passes over up to as many empty levels that are spread over fewer than ten atoms.", "run_times": ["r²SCAN and HSE06 on the channel's crystal (4 atoms): 11 s on 16 vCPUs (Intel Xeon).", "melt, quench and vibrations of the glass with PET-MAD, 6 runs (97 atoms): 1,628 to 2,008 s each on 4 vCPUs (AMD EPYC).", "r²SCAN relaxation of the glass in the DFT code, 6 runs (97 atoms): 129 to 604 s each on 16 vCPUs (AMD EPYC, Intel Xeon).", "levels of the glass in the DFT code, once with HSE06 and twice with dielectric-dependent PBE0, 6 runs (97 atoms): 219 to 440 s each on 16 vCPUs (AMD EPYC, Intel Xeon).", "melt and quench of the insulator on the channel with PET-MAD, 10 runs (281 atoms): 1,398 to 4,377 s each on 16 vCPUs (AMD EPYC).", "r²SCAN relaxation of the stack in the DFT code, 10 runs (371 atoms): 423 to 1,033 s each on 16 vCPUs (AMD EPYC, Intel Xeon)."]}